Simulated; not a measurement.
{"formula": "Ni2CoTeO6", "space_group": "R3", "property": "band gap", "method": {"name": "HSE06, without phonons or spin–orbit coupling, but for the values that name the coupling", "program": "dft", "known_error": "In our tests on 44 magnetic insulators of 3d metals, HSE06 missed the measured gap, mostly an edge of absorption, by 0.7 eV on average, and was usually too wide."}, "notes": ["Whether the gap is direct is judged in the zone of the magnetic cell, which is twice as large as the crystal's primitive cell and folds its bands.", "Excitations within a partly filled d shell can absorb light far below this gap.", "That is with the moments along c, and is only an estimate, since a magnet's band edges may be other states in the two methods.", "The remaining notes are on the crystal's structure and ground state.", "r²SCAN+U can choose the wrong magnetic order, or give one to a crystal that really has none."], "values": {"band_gap_eV": 3.08, "gap_type": "indirect", "least_direct_gap_eV": 3.15, "band_gap_with_spin_orbit_eV": 3.08, "sizes_of_the_largest_moments_within_atomic_spheres_μB": {"Co": 2.6, "Ni": 1.71}}, "structure": {"cell": {"a": 5.141, "c": 13.855}, "sites": [["Ni", "3a", 0, 0, 0], ["Ni", "3a", 0, 0, 0.4914], ["Co", "3a", 0, 0, 0.2054], ["Te", "3a", 0, 0, 0.6925], ["O", "9b", 0.0029, 0.7087, 0.6014], ["O", "9b", 0.028, 0.3372, 0.7619]], "relaxed_in": "r²SCAN+U (U = 2.4 eV on Ni and 2.3 eV on Co)", "starting_structure": "a calculated one from the Alexandria database"}, "ground_state": {"method": "r²SCAN+U", "program": "dft", "energy_above_hull_meV_per_atom": 0, "band_gap_eV": 2.21, "band_gap_with_spin_orbit_eV": 2.21, "magnetic_order": "antiferromagnetic"}, "notes_on_the_results": {"notes": ["Spin–orbit coupling doesn't change the gap in r²SCAN+U on this structure, and so is taken not to change HSE06's."]}, "run_times": {"this_property": ["HSE06 single point (20 atoms, 32 k-points, spin-polarised): 36 s on 16 vCPUs (AMD EPYC)."]}}